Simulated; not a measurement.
{"formula": "ScMg8Pt6", "space_group": "R-3", "property": "Bader charges", "method": {"name": "r²SCAN, with Bader's analysis of the density", "program": "our DFT code", "known_error": "In our tests on over 100 crystals, our DFT code's and VASP's mean charges of an element differed by 0.01 e in the median, and by about 0.3 e at most, in perchlorates, where our DFT code's match a calculation with all the electrons."}, "notes": ["A Bader charge is not an oxidation state: in a salt it's usually smaller, and in an alloy it also counts how the atoms share the space.", "Our own script averages the atoms' charges, and gives any maximum of the density on a bond between two like atoms of a non-metal or metalloid to those atoms.", "Electrons between the atoms, as in an electride, count as an atom's unless the density has a maximum there.", "The values leave out spin–orbit coupling."], "structure": {"cell": {"a": 7.707, "c": 16.286}, "sites": [["Sc", "3a", 0, 0, 0], ["Mg", "6c", 0, 0, 0.3336], ["Mg", "18f", 0.0017, 0.3302, 0.216], ["Pt", "18f", 0.0004, 0.6677, 0.6155]], "relaxed_in": "r²SCAN", "starting_structure": "a calculated one from the Alexandria database"}, "values": {"mean_charges_e": {"Sc": 1.63, "Mg": 1.56, "Pt": -2.35}, "mean_basin_volumes_Å3": {"Sc": 10.9, "Mg": 6.4, "Pt": 36.2}}, "ground_state": {"method": "r²SCAN", "program": "our DFT code", "energy_above_hull_meV_per_atom": 61, "magnetic_order": "none"}, "run_times": {"this_property": ["Our DFT code, r²SCAN single point with Bader charges (15 atoms, 324 k-points): 18 s on 16 vCPUs (Intel Xeon)."]}}